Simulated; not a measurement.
{"material": "monolayer MoSSe (Se side down) on Os(0001)", "family": "contacts to monolayer semiconductors", "design": {"channel": "Se-down-MoSSe", "contact": "Os", "face": null}, "system": "monolayer MoSSe (Se side down) on Os(0001)", "channel": "MoSSe (Se side down)", "contact": "Os", "contact_structure": "hcp", "contact_face": "(0001)", "method": "One unstrained sheet on a slab of the contact, relaxed in r²SCAN+rVV10 by our DFT code, with 0.1 eV of Gaussian smearing, from a structure that the learned potential PET-MAD had chosen and relaxed. The free sheet's HSE06 band edges, with spin–orbit shifts from r²SCAN in VASP, are placed by the electrostatic potential at the sheet's innermost atoms. The values are the cells' weighted mean.", "check_against_measurements": {"summary": "Against published spectra of 18 monolayers on clean conductors (such as those of Bruix et al.), hole barriers were 0.20 eV off (root mean square, and 0.64 at worst), and the change from one channel to another 0.13 eV off, while three monolayer transistors' electron barriers (Xing et al. and Liu et al.) were 0.16 to 0.63 eV under the calculated ones. The change from one contact to another is much less sure: in those spectra it was 0.23 eV off, no better than predicting no change (0.20), and in devices, mostly of thicker flakes that were calculated as one sheet, it was 0.34 eV off against 0.42, a gain that rests on one laboratory's series, with only 5 of 14 large calculated changes measured at half their size or more. One more measured contact gave no result, as its relaxation didn't settle. A later comparison, with one spectrum each of MoSSe, WSSe, PtTe₂, phosphorene, arsenene and PbI₂ (such as that of Sakano et al.), was worse: their hole barriers were 0.38 eV off (0.73 for phosphorene), and a change of channel 0.41 eV, against 0.73 for predicting none. Beyond those, only the dichalcogenides of Mo and W, PtSe₂, InSe and GaSe were compared. The other properties, the metallic compounds and most of the other contacts weren't.", "properties": {"electron barrier": {"bar": "missed, with an error of 0.23 eV in a change of contact in spectra, against 0.20 for predicting no change, though it met the bar in devices and, over all the spectra, for a change of channel", "least_change_taken_as_resolved": "0.45 eV"}, "hole barrier": {"bar": "missed, with an error of 0.23 eV in a change of contact in spectra, against 0.20 for predicting no change, though it met the bar in devices and, over all the spectra, for a change of channel", "least_change_taken_as_resolved": "0.45 eV"}}, "failed": {"a barrier's change between two contacts, against spectra": "an error in a change of 0.23 eV, against a bar of 0.40 and 0.20 for predicting no change, though it beat that against devices"}}, "limits": "This is an ideal, clean and static contact to an undoped sheet, unlike a metal that is evaporated straight onto one. The free sheet's edges are moved rigidly, which leaves out the contact's screening of the gap and the mixing of their states. Barriers read from transistors can be far lower. Only pure Fe, Co and Ni have spin, and no charge density wave is looked for, though a contact's free top layer can relax into one. The sheet can shift one thin slab's work function by up to about 0.3 eV.", "notes": ["its edges are moved with the potential at its middle, so once carriers enter a band that lies on one side, the barriers can be off by about 0.3 eV"], "caution": "Some of these results are doubtful; see the notes after them.", "definitions": "The electron barrier is the sheet's conduction edge less the Fermi level, and the hole barrier the Fermi level less its valence edge. The spacing is between the two facing planes of atoms. The work of separation parts the two without letting either relax.", "free_sheet": {"structure": "Janus 2H", "lattice_A": [3.237, 3.237], "ionisation_energy_eV": 5.588, "electron_affinity_eV": 3.641}, "values": {"electron_barrier_eV": 0.955, "hole_barrier_eV": 0.992, "work_function_of_slab_underside_eV": 5.516, "vacuum_level_change_on_adding_sheet_eV": -0.244, "rigid_work_of_separation_J_per_m2": 1.195, "spacing_between_outer_planes_A": 2.502}, "cells": [{"contact_thickness": "5 planes", "contact_strains": [-0.0139, -0.0139], "area_A2": 81.65, "weight": 0.5, "values": {"electron_barrier_eV": 0.966, "hole_barrier_eV": 0.981, "work_function_of_slab_underside_eV": 5.507, "vacuum_level_change_on_adding_sheet_eV": -0.222, "rigid_work_of_separation_J_per_m2": 1.203, "spacing_between_outer_planes_A": 2.507}, "largest_force_eV_per_A": 0.031, "structure_from_learned_potential": {"cell_A": [[9.71, 0.0, 0.0], [-4.855, 8.409, 0.0], [0.0, 0.0, 28.558]], "symbols": ["Mo", "S", "Se", "Mo", "S", "Se", "Mo", "S", "Se", "Mo", "S", "Se", "Mo", "S", "Se", "Mo", "S", "Se", "Mo", "S", "Se", "Mo", "S", "Se", "Mo", "S", "Se", "Os", "Os", "Os", "Os", "Os", "Os", "Os", "Os", "Os", "Os", "Os", "Os", "Os", "Os", "Os", "Os", "Os", "Os", "Os", "Os", "Os", "Os", "Os", "Os", "Os", "Os", "Os", "Os", "Os", "Os", "Os", "Os", "Os", "Os", "Os", "Os", "Os", "Os", "Os", "Os", "Os", "Os", "Os", "Os", "Os", "Os", "Os", "Os", "Os", "Os", "Os", "Os", "Os", "Os", "Os", "Os", "Os", "Os", "Os", "Os", "Os", "Os", "Os", "Os", "Os"], "positions_A": [[3.606, 7.872, 20.014], [3.597, 9.734, 21.542], [3.576, 9.756, 18.307], [1.953, 10.656, 20.01], [1.964, 12.521, 21.544], [1.911, 12.515, 18.308], [0.328, 13.424, 20.015], [0.364, 15.308, 21.54], [0.365, 15.307, 18.336], [6.868, 7.811, 20.014], [6.831, 9.68, 21.544], [6.865, 9.636, 18.307], [5.225, 10.625, 19.995], [5.219, 12.506, 21.522], [5.219, 12.506, 18.325], [3.587, 13.441, 19.996], [3.63, 15.296, 21.542], [3.659, 15.305, 18.306], [10.106, 7.849, 20.008], [10.072, 9.702, 21.558], [10.075, 9.703, 18.29], [8.453, 10.603, 20.009], [8.428, 12.487, 21.542], [8.424, 12.457, 18.306], [6.846, 13.452, 19.995], [6.86, 15.315, 21.542], [6.883, 15.366, 18.306], [0.001, -0.003, 15.58], [2.591, 0.667, 15.632], [0.754, 2.597, 15.572], [-1.114, 4.515, 15.572], [-2.99, 6.467, 15.58], [5.227, 1.292, 15.685], [3.359, 3.271, 15.63], [1.48, 5.174, 15.572], [-0.407, 7.094, 15.63], [7.875, 1.92, 15.632], [6.005, 3.888, 15.633], [4.108, 5.822, 15.581], [2.232, 7.729, 15.633], [-0.374, 1.509, 13.504], [2.241, 2.156, 13.504], [0.374, 4.097, 13.504], [-1.494, 6.037, 13.504], [-3.361, 7.978, 13.504], [4.855, 2.803, 13.504], [2.988, 4.744, 13.504], [1.12, 6.684, 13.504], [4.108, 0.216, 13.504], [7.469, 3.45, 13.504], [5.602, 5.39, 13.504], [3.735, 7.331, 13.504], [6.722, 0.862, 13.504], [0.0, 0.0, 11.302], [2.614, 0.647, 11.302], [0.747, 2.587, 11.302], [-1.12, 4.528, 11.302], [-2.988, 6.468, 11.302], [5.228, 1.294, 11.302], [3.361, 3.234, 11.302], [1.494, 5.175, 11.302], [-0.374, 7.115, 11.302], [7.843, 1.941, 11.302], [5.975, 3.881, 11.302], [4.108, 5.822, 11.302], [2.241, 7.762, 11.302], [-0.374, 1.509, 9.105], [2.241, 2.156, 9.105], [0.374, 4.097, 9.105], [-1.494, 6.037, 9.105], [-3.361, 7.978, 9.105], [4.855, 2.803, 9.105], [2.988, 4.744, 9.105], [1.12, 6.684, 9.105], [4.108, 0.216, 9.105], [7.469, 3.45, 9.105], [5.602, 5.39, 9.105], [3.735, 7.331, 9.105], [6.722, 0.862, 9.105], [0.0, 0.0, 7.0], [2.614, 0.647, 7.0], [0.747, 2.587, 7.0], [-1.12, 4.528, 7.0], [-2.988, 6.468, 7.0], [5.228, 1.294, 7.0], [3.361, 3.234, 7.0], [1.494, 5.175, 7.0], [-0.374, 7.115, 7.0], [7.843, 1.941, 7.0], [5.975, 3.881, 7.0], [4.108, 5.822, 7.0], [2.241, 7.762, 7.0]]}, "structure_after_dft": {"cell_A": [[9.71, 0.0, 0.0], [-4.855, 8.409, 0.0], [0.0, 0.0, 28.558]], "symbols": ["Mo", "S", "Se", "Mo", "S", "Se", "Mo", "S", "Se", "Mo", "S", "Se", "Mo", "S", "Se", "Mo", "S", "Se", "Mo", "S", "Se", "Mo", "S", "Se", "Mo", "S", "Se", "Os", "Os", "Os", "Os", "Os", "Os", "Os", "Os", "Os", "Os", "Os", "Os", "Os", "Os", "Os", "Os", "Os", "Os", "Os", "Os", "Os", "Os", "Os", "Os", "Os", "Os", "Os", "Os", "Os", "Os", "Os", "Os", "Os", "Os", "Os", "Os", "Os", "Os", "Os", "Os", "Os", "Os", "Os", "Os", "Os", "Os", "Os", "Os", "Os", "Os", "Os", "Os", "Os", "Os", "Os", "Os", "Os", "Os", "Os", "Os", "Os", "Os", "Os", "Os", "Os"], "positions_A": [[3.631, 7.874, 19.877], [3.63, 9.74, 21.395], [3.548, 9.777, 18.173], [1.963, 10.669, 19.923], [1.972, 12.557, 21.394], [1.879, 12.498, 18.169], [0.324, 13.447, 19.877], [0.369, 15.312, 21.389], [0.368, 15.313, 18.078], [6.861, 7.797, 19.877], [6.808, 9.669, 21.393], [6.905, 9.618, 18.168], [5.23, 10.638, 19.832], [5.224, 12.509, 21.336], [5.222, 12.509, 18.04], [3.599, 13.439, 19.833], [3.622, 15.274, 21.395], [3.694, 15.326, 18.172], [10.115, 7.843, 19.922], [10.078, 9.706, 21.452], [10.079, 9.705, 18.237], [8.447, 10.605, 19.922], [8.419, 12.513, 21.395], [8.428, 12.424, 18.173], [6.841, 13.45, 19.832], [6.891, 15.301, 21.393], [6.887, 15.411, 18.169], [0.007, -0.009, 15.619], [2.592, 0.684, 15.668], [0.756, 2.62, 15.61], [-1.096, 4.504, 15.61], [-2.998, 6.467, 15.619], [5.228, 1.294, 15.703], [3.367, 3.289, 15.669], [1.462, 5.166, 15.61], [-0.423, 7.094, 15.669], [7.886, 1.908, 15.67], [6.019, 3.882, 15.669], [4.112, 5.832, 15.619], [2.219, 7.724, 15.669], [-0.374, 1.509, 13.551], [2.241, 2.156, 13.551], [0.374, 4.097, 13.551], [-1.494, 6.037, 13.551], [-3.361, 7.978, 13.551], [4.855, 2.803, 13.551], [2.988, 4.744, 13.551], [1.12, 6.684, 13.551], [4.108, 0.216, 13.551], [7.469, 3.45, 13.551], [5.602, 5.39, 13.551], [3.735, 7.331, 13.551], [6.722, 0.862, 13.551], [0.0, 0.0, 11.362], [2.614, 0.647, 11.362], [0.747, 2.587, 11.362], [-1.12, 4.528, 11.362], [-2.988, 6.468, 11.362], [5.228, 1.294, 11.362], [3.361, 3.234, 11.362], [1.494, 5.175, 11.362], [-0.374, 7.115, 11.362], [7.843, 1.941, 11.362], [5.975, 3.881, 11.362], [4.108, 5.822, 11.362], [2.241, 7.762, 11.362], [-0.374, 1.509, 9.178], [2.241, 2.156, 9.178], [0.374, 4.097, 9.178], [-1.494, 6.037, 9.178], [-3.361, 7.978, 9.178], [4.855, 2.803, 9.178], [2.988, 4.744, 9.178], [1.12, 6.684, 9.178], [4.108, 0.216, 9.178], [7.469, 3.45, 9.178], [5.602, 5.39, 9.178], [3.735, 7.331, 9.178], [6.722, 0.862, 9.178], [0.0, 0.0, 7.086], [2.614, 0.647, 7.086], [0.747, 2.587, 7.086], [-1.12, 4.528, 7.086], [-2.988, 6.468, 7.086], [5.228, 1.294, 7.086], [3.361, 3.234, 7.086], [1.494, 5.175, 7.086], [-0.374, 7.115, 7.086], [7.843, 1.941, 7.086], [5.975, 3.881, 7.086], [4.108, 5.822, 7.086], [2.241, 7.762, 7.086]]}}, {"contact_thickness": "6 planes", "contact_strains": [-0.0139, -0.0139], "area_A2": 81.65, "weight": 0.5, "values": {"electron_barrier_eV": 0.944, "hole_barrier_eV": 1.003, "work_function_of_slab_underside_eV": 5.524, "vacuum_level_change_on_adding_sheet_eV": -0.266, "rigid_work_of_separation_J_per_m2": 1.187, "spacing_between_outer_planes_A": 2.497}, "largest_force_eV_per_A": 0.025, "structure_from_learned_potential": {"cell_A": [[9.71, 0.0, 0.0], [-4.855, 8.409, 0.0], [0.0, 0.0, 30.741]], "symbols": ["Mo", "S", "Se", "Mo", "S", "Se", "Mo", "S", "Se", "Mo", "S", "Se", "Mo", "S", "Se", "Mo", "S", "Se", "Mo", "S", "Se", "Mo", "S", "Se", "Mo", "S", "Se", "Os", "Os", "Os", "Os", "Os", "Os", "Os", "Os", "Os", "Os", "Os", "Os", "Os", "Os", "Os", "Os", "Os", "Os", "Os", "Os", "Os", "Os", "Os", "Os", "Os", "Os", "Os", "Os", "Os", "Os", "Os", "Os", "Os", "Os", "Os", "Os", "Os", "Os", "Os", "Os", "Os", "Os", "Os", "Os", "Os", "Os", "Os", "Os", "Os", "Os", "Os", "Os", "Os", "Os", "Os", "Os", "Os", "Os", "Os", "Os", "Os", "Os", "Os", "Os", "Os", "Os", "Os", "Os", "Os", "Os", "Os", "Os", "Os", "Os", "Os", "Os", "Os", "Os"], "positions_A": [[5.824, 4.383, 22.18], [5.866, 6.238, 23.726], [5.895, 6.247, 20.49], [4.249, 7.162, 22.197], [4.214, 9.031, 23.727], [4.247, 8.987, 20.49], [2.607, 9.976, 22.178], [2.601, 11.857, 23.706], [2.602, 11.857, 20.51], [9.083, 4.393, 22.178], [9.096, 6.257, 23.726], [9.12, 6.308, 20.49], [7.487, 7.201, 22.192], [7.455, 9.054, 23.741], [7.458, 9.054, 20.473], [5.835, 9.954, 22.192], [5.811, 11.837, 23.726], [5.807, 11.808, 20.489], [12.275, 4.365, 22.199], [12.31, 6.25, 23.724], [12.311, 6.249, 20.521], [10.698, 7.223, 22.197], [10.689, 9.085, 23.726], [10.669, 9.107, 20.49], [9.046, 10.007, 22.193], [9.057, 11.872, 23.728], [9.004, 11.866, 20.492], [-0.023, 0.02, 17.814], [2.613, 0.645, 17.867], [0.745, 2.624, 17.813], [-1.134, 4.527, 17.753], [-3.021, 6.447, 17.812], [5.261, 1.273, 17.814], [3.39, 3.241, 17.815], [1.494, 5.175, 17.763], [-0.383, 7.083, 17.814], [7.849, 1.95, 17.754], [5.982, 3.868, 17.754], [4.106, 5.82, 17.762], [2.242, 7.759, 17.762], [-0.374, 1.509, 15.686], [2.241, 2.156, 15.686], [0.374, 4.097, 15.686], [-1.494, 6.037, 15.686], [-3.361, 7.978, 15.686], [4.855, 2.803, 15.686], [2.988, 4.744, 15.686], [1.12, 6.684, 15.686], [4.108, 0.216, 15.686], [7.469, 3.45, 15.686], [5.602, 5.39, 15.686], [3.735, 7.331, 15.686], [6.722, 0.862, 15.686], [0.0, 0.0, 13.481], [2.614, 0.647, 13.481], [0.747, 2.587, 13.481], [-1.12, 4.528, 13.481], [-2.988, 6.468, 13.481], [5.228, 1.294, 13.481], [3.361, 3.234, 13.481], [1.494, 5.175, 13.481], [-0.374, 7.115, 13.481], [7.843, 1.941, 13.481], [5.975, 3.881, 13.481], [4.108, 5.822, 13.481], [2.241, 7.762, 13.481], [-0.374, 1.509, 11.306], [2.241, 2.156, 11.306], [0.374, 4.097, 11.306], [-1.494, 6.037, 11.306], [-3.361, 7.978, 11.306], [4.855, 2.803, 11.306], [2.988, 4.744, 11.306], [1.12, 6.684, 11.306], [4.108, 0.216, 11.306], [7.469, 3.45, 11.306], [5.602, 5.39, 11.306], [3.735, 7.331, 11.306], [6.722, 0.862, 11.306], [0.0, 0.0, 9.105], [2.614, 0.647, 9.105], [0.747, 2.587, 9.105], [-1.12, 4.528, 9.105], [-2.988, 6.468, 9.105], [5.228, 1.294, 9.105], [3.361, 3.234, 9.105], [1.494, 5.175, 9.105], [-0.374, 7.115, 9.105], [7.843, 1.941, 9.105], [5.975, 3.881, 9.105], [4.108, 5.822, 9.105], [2.241, 7.762, 9.105], [-0.374, 1.509, 7.0], [2.241, 2.156, 7.0], [0.374, 4.097, 7.0], [-1.494, 6.037, 7.0], [-3.361, 7.978, 7.0], [4.855, 2.803, 7.0], [2.988, 4.744, 7.0], [1.12, 6.684, 7.0], [4.108, 0.216, 7.0], [7.469, 3.45, 7.0], [5.602, 5.39, 7.0], [3.735, 7.331, 7.0], [6.722, 0.862, 7.0]]}, "structure_after_dft": {"cell_A": [[9.71, 0.0, 0.0], [-4.855, 8.409, 0.0], [0.0, 0.0, 30.741]], "symbols": ["Mo", "S", "Se", "Mo", "S", "Se", "Mo", "S", "Se", "Mo", "S", "Se", "Mo", "S", "Se", "Mo", "S", "Se", "Mo", "S", "Se", "Mo", "S", "Se", "Mo", "S", "Se", "Os", "Os", "Os", "Os", "Os", "Os", "Os", "Os", "Os", "Os", "Os", "Os", "Os", "Os", "Os", "Os", "Os", "Os", "Os", "Os", "Os", "Os", "Os", "Os", "Os", "Os", "Os", "Os", "Os", "Os", "Os", "Os", "Os", "Os", "Os", "Os", "Os", "Os", "Os", "Os", "Os", "Os", "Os", "Os", "Os", "Os", "Os", "Os", "Os", "Os", "Os", "Os", "Os", "Os", "Os", "Os", "Os", "Os", "Os", "Os", "Os", "Os", "Os", "Os", "Os", "Os", "Os", "Os", "Os", "Os", "Os", "Os", "Os", "Os", "Os", "Os", "Os", "Os"], "positions_A": [[5.835, 4.386, 21.988], [5.859, 6.217, 23.552], [5.928, 6.269, 20.327], [4.243, 7.147, 22.033], [4.188, 9.021, 23.549], [4.283, 8.969, 20.329], [2.609, 9.986, 21.987], [2.606, 11.86, 23.484], [2.605, 11.86, 20.166], [9.083, 4.391, 21.986], [9.129, 6.24, 23.549], [9.127, 6.349, 20.33], [7.497, 7.192, 22.078], [7.461, 9.057, 23.606], [7.462, 9.057, 20.396], [5.829, 9.958, 22.078], [5.801, 11.864, 23.552], [5.813, 11.777, 20.327], [12.27, 4.39, 22.033], [12.316, 6.254, 23.544], [12.315, 6.255, 20.216], [10.725, 7.226, 22.034], [10.722, 9.091, 23.553], [10.642, 9.125, 20.328], [9.058, 10.021, 22.079], [9.066, 11.91, 23.55], [8.974, 11.853, 20.33], [-0.02, 0.036, 17.826], [2.614, 0.647, 17.858], [0.754, 2.638, 17.826], [-1.152, 4.52, 17.777], [-3.034, 6.45, 17.825], [5.268, 1.262, 17.826], [3.402, 3.234, 17.827], [1.499, 5.186, 17.786], [-0.395, 7.081, 17.826], [7.852, 1.972, 17.777], [5.999, 3.857, 17.778], [4.097, 5.821, 17.786], [2.247, 7.752, 17.786], [-0.374, 1.509, 15.719], [2.241, 2.156, 15.719], [0.374, 4.097, 15.719], [-1.494, 6.037, 15.719], [-3.361, 7.978, 15.719], [4.855, 2.803, 15.719], [2.988, 4.744, 15.719], [1.12, 6.684, 15.719], [4.108, 0.216, 15.719], [7.469, 3.45, 15.719], [5.602, 5.39, 15.719], [3.735, 7.331, 15.719], [6.722, 0.862, 15.719], [0.0, 0.0, 13.559], [2.614, 0.647, 13.559], [0.747, 2.587, 13.559], [-1.12, 4.528, 13.559], [-2.988, 6.468, 13.559], [5.228, 1.294, 13.559], [3.361, 3.234, 13.559], [1.494, 5.175, 13.559], [-0.374, 7.115, 13.559], [7.843, 1.941, 13.559], [5.975, 3.881, 13.559], [4.108, 5.822, 13.559], [2.241, 7.762, 13.559], [-0.374, 1.509, 11.35], [2.241, 2.156, 11.35], [0.374, 4.097, 11.35], [-1.494, 6.037, 11.35], [-3.361, 7.978, 11.35], [4.855, 2.803, 11.35], [2.988, 4.744, 11.35], [1.12, 6.684, 11.35], [4.108, 0.216, 11.35], [7.469, 3.45, 11.35], [5.602, 5.39, 11.35], [3.735, 7.331, 11.35], [6.722, 0.862, 11.35], [0.0, 0.0, 9.194], [2.614, 0.647, 9.194], [0.747, 2.587, 9.194], [-1.12, 4.528, 9.194], [-2.988, 6.468, 9.194], [5.228, 1.294, 9.194], [3.361, 3.234, 9.194], [1.494, 5.175, 9.194], [-0.374, 7.115, 9.194], [7.843, 1.941, 9.194], [5.975, 3.881, 9.194], [4.108, 5.822, 9.194], [2.241, 7.762, 9.194], [-0.374, 1.509, 7.103], [2.241, 2.156, 7.103], [0.374, 4.097, 7.103], [-1.494, 6.037, 7.103], [-3.361, 7.978, 7.103], [4.855, 2.803, 7.103], [2.988, 4.744, 7.103], [1.12, 6.684, 7.103], [4.108, 0.216, 7.103], [7.469, 3.45, 7.103], [5.602, 5.39, 7.103], [3.735, 7.331, 7.103], [6.722, 0.862, 7.103]]}}], "notes_on_the_results": {"notes": ["the sheet is polar, so its ionisation energy and affinity are those of the side that faces the contact; on the free sheet's far side the vacuum level differs from that side's by +0.74 eV, in r²SCAN", "the sheet is chemically bound, by over 1 J/m², so mixed states may lie in its gap, and the barriers only say where the free sheet's edges would lie"]}, "run_times": ["starting structure from the learned potential PET-MAD, 2 runs (92 to 105 atoms): 56 to 61 s each on 16 vCPUs (AMD EPYC).", "r²SCAN+rVV10 relaxation in our DFT code (92 atoms): 2,379 s on 16 vCPUs (Intel Xeon).", "r²SCAN+rVV10 single point in our DFT code, 2 runs (92 to 105 atoms): 199 to 223 s each on 60 vCPUs (AMD EPYC, Intel Xeon).", "r²SCAN+rVV10 single points on the whole and its two parts in our DFT code (92 atoms): 179 s on 16 vCPUs (AMD EPYC).", "r²SCAN+rVV10 relaxation in our DFT code (105 atoms): 428 s on 60 vCPUs (AMD EPYC).", "r²SCAN+rVV10 single points on the whole and its two parts in our DFT code (105 atoms): 133 s on 60 vCPUs (AMD EPYC)."]}